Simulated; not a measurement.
{"formula": "Sr2ZnSbO6", "space_group": "P2_1/c", "property": "electric field gradients and quadrupole couplings", "method": {"name": "r²SCAN", "program": "dft", "known_error": "In our tests on 74 crystals, none a known magnet or with a U, 83 quadrupole couplings lay typically 10% from the measured ones, but small ones can be far off, and in four salts with nearly degenerate d orbitals Fe's Mössbauer splittings were mostly 1.6 to 3 times too large."}, "notes": ["The gradients are for atoms at rest. Vzz is the tensor's principal value of largest size. A coupling is the size of eQVzz/h, for the isotope's tabulated quadrupole moment Q (Stone, IAEA, INDC(NDS)-0833, 2021). A site's number counts its element's sites in the structure's order.", "Spin–orbit coupling is left out, which can move the gradients at and beside Sb. In our tests it moved some heavy elements' by next to nothing, and Bi's in Bi₂Se₃ by over half.", "The gradients are those of the magnetic state, whose order, uneven filling of the orbitals or slight distortion can give a site a gradient or an asymmetry that the structure's symmetry forbids. Where it makes a site's atoms differ, the largest is given. An NQR line leaves out the hyperfine field of that order, which would split it.", "The remaining notes are on the crystal's structure and ground state.", "r²SCAN can give a metal moments that are too large, or that the real one lacks, and can choose the wrong order."], "caution": "Some of these results are doubtful; see the notes after them.", "structure": {"cell": {"a": 5.688, "b": 5.605, "c": 9.777, "beta": 125.4}, "sites": [["Sr", "4e", 0.246, 0.0098, 0.7485], ["Zn", "2a", 0, 0, 0], ["Sb", "2d", 0.5, 0, 0.5], ["O", "4e", 0.2129, 0.232, 0.4714], ["O", "4e", 0.2393, 0.741, 0.471], ["O", "4e", 0.3099, 0.0033, 0.2554]], "relaxed_in": "r²SCAN", "starting_structure": "a calculated one from the Alexandria database"}, "values": {"sites": {"Sr": {"Vzz_1e21_V_per_m2": -2.99, "asymmetry": 0.07, "isotope": "87Sr", "quadrupole_coupling_size_MHz": 22.0, "highest_NQR_line_MHz": 3.67}, "Zn": {"Vzz_1e21_V_per_m2": 0.17, "asymmetry": 0.92, "isotope": "67Zn", "quadrupole_coupling_size_MHz": 0.496, "highest_NQR_line_MHz": 0.133}, "Sb": {"Vzz_1e21_V_per_m2": 1.14, "asymmetry": 0.44, "Vzz_axis": "at 40° to its shortest bond (to O)", "isotope": "121Sb", "quadrupole_coupling_size_MHz": 14.9, "highest_NQR_line_MHz": 4.33}, "O1": {"Vzz_1e21_V_per_m2": 9.74, "asymmetry": 0.06, "isotope": "17O", "quadrupole_coupling_size_MHz": 6.03, "highest_NQR_line_MHz": 1.81}, "O2": {"Vzz_1e21_V_per_m2": 9.6, "asymmetry": 0.04, "isotope": "17O", "quadrupole_coupling_size_MHz": 5.94, "highest_NQR_line_MHz": 1.78}, "O3": {"Vzz_1e21_V_per_m2": 9.61, "asymmetry": 0.06, "isotope": "17O", "quadrupole_coupling_size_MHz": 5.95, "highest_NQR_line_MHz": 1.78}}}, "ground_state": {"method": "r²SCAN", "program": "dft", "energy_above_hull_meV_per_atom": 66, "magnetic_order": "ferromagnetic"}, "notes_on_the_results": {"notes": ["By Löwdin's projections, Sb's p orbital along the axis of Vzz holds 0.60 electrons, and the two across it 0.60 each on average. These counts move charge from anions to cations, so they compare only between sites with like neighbours, and to about 0.03 electron. In our tests an imbalance of under 0.2 electron followed the gradient poorly.", "At Sr, Zn, O1, O2 and O3, a coarser mesh of k-points may change the gradient by up to a quarter, or by 0.04 × 10²¹ V/m² where it is small.", "Where the asymmetry is near 1, Vzz's sign and axis say little.", "The remaining notes are on the crystal's structure and ground state.", "The crystal's carriers and moments are those of holes in its anions' p bands. A functional without exact exchange spreads such holes too far, and so can a hybrid on the same symmetric structure. A real crystal would probably trap them, on single anions or in bonds between two, and not be a magnetic metal."]}, "run_times": {"this_property": ["r²SCAN single point with electric field gradients, 2 runs (20 atoms, spin-polarised): 71 s (350 k-points) and 83 s (756 k-points) on 16 vCPUs.", "r²SCAN single point (20 atoms, 350 k-points, spin-polarised): 2.4 min on 16 vCPUs (Intel Xeon).", "Together these used 79 vCPU-minutes."]}}